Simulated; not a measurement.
{"formula": "CaCoF4", "space_group": "Cmmm", "property": "magnetic ordering temperature, exchange couplings and magnons", "method": {"name": "r²SCAN+U (U = 2.3 eV on Co) fit to collinear orders' energies, with a classical Monte Carlo", "program": "The DFT code and UppASD 6.0.2", "known_error": "On oxides and fluorides with a U it was mostly too low, and came within a quarter of the measured ordering temperature for 7 of 9 in our first test but only 1 of 11 in a second, where it gave 0.1 to 2 times the measured one, and it was far too high for a ferromagnetic iodide."}, "notes": ["These values belong to the calculated collinear order, which may well not be the real one, and another order would have others.", "The couplings are from the energies of collinear orders, with the relaxed crystal held. 18 runs were made, in cells of up to 24 atoms. The k-meshes have 30 to 72 points.", "The Curie–Weiss temperature is much rougher than an ordering temperature, and can have the wrong sign where couplings compete.", "A coupling's neighbours are the number of such pairs that an atom of its first site has, on average.", "With the same couplings, quantum spins S would have mean-field and Curie–Weiss temperatures (S + 1)/S times as large as these classical ones.", "With a U the couplings and magnons may still be too strong. Classical spins order too low, which can hide that in the temperature.", "The remaining notes are on the crystal's structure and ground state.", "In our tests on five chlorides and bromides, the gap in r²SCAN with a U was up to 1.5 eV too narrow. We have tested no fluoride, whose gap may be several eV too narrow.", "r²SCAN+U can choose the wrong magnetic order, or give one to a crystal that really has none."], "caution": "Some of these results are doubtful; see the notes after them.", "structure": {"cell": {"a": 6.916, "b": 7.024, "c": 3.376}, "sites": [["Ca", "2a", 0, 0, 0], ["Co", "2c", 0.5, 0, 0.5], ["F", "4h", 0.211, 0, 0.5], ["F", "4i", 0, 0.3202, 0]], "relaxed_in": "r²SCAN+U (U = 2.3 eV on Co)", "starting_structure": "a calculated one from the Open Quantum Materials Database"}, "values": {"neel_temperature_K": 2.1, "mean_field_temperature_K": 8.3, "curie_weiss_temperature_K": -9.1, "model_keeps_the_order": null, "magnon_bandwidth_meV": null, "mean_spins_with_what_they_induce_μB": {"Co": 3.0}, "chief_couplings": [{"pair": "Co–Co", "distance_Å": 3.38, "neighbours": 2, "spins": "opposed", "J_meV": -1.06}, {"pair": "Co–Co", "distance_Å": 4.93, "neighbours": 4, "spins": "half opposed", "J_meV": 0.01}, {"pair": "Co–Co", "distance_Å": 5.97, "neighbours": 8, "spins": "half opposed", "J_meV": -0.01}, {"pair": "Co–Co", "distance_Å": 6.75, "neighbours": 2, "spins": "parallel", "J_meV": -0.04}, {"pair": "Co–Co", "distance_Å": 6.92, "neighbours": 2, "spins": "opposed", "J_meV": -0.05}]}, "ground_state": {"method": "r²SCAN+U", "program": "dft", "energy_above_hull_meV_per_atom": 61, "magnetic_order": "antiferromagnetic"}, "notes_on_the_results": {"notes": ["They are fitted to E = −Σ J e·e over pairs of unit vectors, so a positive J favours parallel spins. There are 6 couplings, out to 7.0 Å, which take in those of longer bonds. Of the couplings, 1 is too small to tell from none, and taken as none. The fit misses the energies by 0.01 meV per spin, where those energies span 2.2 meV per spin.", "All of one atom's couplings add up to: Co +2.13 meV. In such a sum each counts as positive where it favours this order. In the model, parallel spins lie 2.2 meV per spin above this order, with the structure held.", "Cooled in UppASD, the model ends in a spiral or canted state, 0.01 meV per spin below this order. That gain is 0.9% of the cooled state's energy. In that state the Co–Co pairs at 5.97 Å that are parallel in this order have a mean cosine of −0.31, and the Co–Co pairs at 5.97 Å that are opposed in this order have a mean cosine of −0.31. The gain is under twice what the fit misses its own energies by, so it doesn't show which state is really lower.", "In a classical Monte Carlo (UppASD) the cooled state orders at 2.1 K, against 8.3 K in mean field. That state isn't the collinear order that was calculated, but is nearly level with it and has no net moment either, so its temperatures are taken for the crystal's.", "The remaining notes are on the crystal's structure and ground state.", "The crystal's relaxation began in space group C2/m with 6 atoms in the primitive cell, and ended within 0.03 Å of the higher symmetry of space group Cmmm.", "Another structure of this formula, one from Alexandria in space group I4_1/a, lies 37 meV per atom below the crystal."]}, "run_times": {"this_property": ["r²SCAN+U single point, 17 runs (spin-polarised): from 16 s (12 atoms, 72 k-points) to 67 s (24 atoms, 32 k-points) on 4 vCPUs (Intel Xeon), summing to 8.8 min.", "r²SCAN+U single point (24 atoms, 36 k-points, spin-polarised): 12 s on 16 vCPUs (Intel Xeon).", "UppASD, classical Heisenberg Monte Carlo temperature scan with the model's ground state (2 spins and 18 couplings per cell, supercells of some thousands of spins): 62 s on 16 vCPUs (AMD EPYC).", "Together these used 55 vCPU-minutes."]}}